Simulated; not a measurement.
{"formula": "K3NbS4", "space_group": "Pnma", "property": "dielectric response", "method": {"name": "r²SCAN perturbation theory for the field, and r²SCAN+rVV10 finite displacements for the vibrations, at 0 K", "program": "dft", "known_error": "In our tests against measurements, in r²SCAN, electronic permittivities under 5, in transition metals' compounds, were typically 10% off (4 crystals), and static ones under 20 were 4% off (85, mostly measured at room temperature)."}, "notes": ["The indices and the reflectance, at normal incidence, hold well below the gap and above the vibrations, and the polarisability is by Clausius and Mossotti's relation. A single permittivity is a mean over directions, and the single index and the reflectance follow from the mean electronic permittivity. The principal indices are listed lowest first, and the birefringence is their spread.", "Tensors have x along a and y in the plane of a and b, and a Born tensor is that of the atom at its site's listed position, with a row for each direction of the field. An element's sites are numbered in the structure's order.", "The listed frequencies are harmonic, at Γ and transverse, with each degenerate set given once. Stability away from Γ wasn't calculated.", "The remaining notes are on the crystal's structure and ground state.", "The gap in r²SCAN+rVV10 is typically 20 to 30% too narrow, by our tests."], "values": {"static_permittivity": 8.0, "electronic_permittivity": 3.71, "ionic_permittivity": 4.29, "refractive_index": 1.93, "principal_refractive_indices": [1.907, 1.919, 1.95], "birefringence": 0.043, "reflectance_below_the_gap": 0.1, "electronic_polarisability_Å3_per_formula_unit": 26.0, "static_permittivity_tensor": [[6.42, 0, 0], [0, 10.8, 0], [0, 0, 6.78]], "electronic_permittivity_tensor": [[3.68, 0, 0], [0, 3.8, 0], [0, 0, 3.64]], "born_charges_e": [{"site": "K1", "mean": 1.35, "tensor": [[1.45, 0, 0.01], [0, 1.14, 0], [-0.1, 0, 1.47]]}, {"site": "K2", "mean": 1.12, "tensor": [[1.1, -0.23, -0.05], [-0.03, 1.22, -0.07], [-0.15, -0.09, 1.05]]}, {"site": "Nb", "mean": 2.57, "tensor": [[2.44, 0, 0.06], [0, 2.77, 0], [-0.15, 0, 2.49]]}, {"site": "S1", "mean": -1.54, "tensor": [[-0.89, 0, 0.15], [0, -0.83, 0], [0.19, 0, -2.91]]}, {"site": "S2", "mean": -1.5, "tensor": [[-2.51, 0, 0.75], [0, -0.83, 0], [0.53, 0, -1.17]]}, {"site": "S3", "mean": -1.56, "tensor": [[-1.34, -0.68, -0.29], [-0.98, -2.34, -0.52], [-0.29, -0.64, -0.99]]}], "infrared_active_frequencies_cm-1": [47, 49, 76, 76, 77, 80, 83, 91, 97, 105, 106, 112, 121, 125, 126, 129, 136, 144, 144, 148, 165, 171, 173, 180, 186, 191, 193, 195, 431, 431, 440, 440, 440, 452, 456], "permittivity_that_each_adds": [0.01, 1.62, 0.04, 0.01, 0.0, 0.0, 0.03, 0.03, 0.16, 0.3, 0.18, 0.05, 0.44, 0.04, 0.01, 0.36, 0.02, 0.1, 0.23, 0.04, 0.01, 0.0, 0.0, 0.0, 0.01, 0.09, 0.0, 0.03, 0.03, 0.01, 0.18, 0.09, 0.09, 0.04, 0.04], "other_optical_frequencies_cm-1": [36, 37, 53, 53, 57, 63, 64, 64, 70, 73, 75, 77, 78, 80, 84, 91, 93, 94, 95, 100, 102, 104, 109, 110, 113, 118, 121, 121, 121, 125, 127, 128, 129, 133, 139, 140, 156, 169, 172, 172, 182, 185, 185, 186, 187, 188, 192, 194, 196, 432, 432, 442, 442, 445, 447, 458, 463, 464], "highest_polar_longitudinal_frequency_cm-1": 472}, "structure": {"cell": {"a": 9.24, "b": 10.614, "c": 9.349}, "sites": [["K", "4c", 0.1346, 0.25, 0.0827], ["K", "8d", 0.0564, 0.5443, 0.289], ["Nb", "4c", 0.2138, 0.25, 0.5139], ["S", "4c", 0.1916, 0.25, 0.7561], ["S", "4c", 0.4879, 0.25, 0.0852], ["S", "8d", 0.1661, 0.5726, 0.9479]], "relaxed_in": "r²SCAN+rVV10", "starting_structure": "a calculated one from the Materials Project"}, "ground_state": {"method": "r²SCAN+rVV10", "program": "dft", "energy_above_hull_meV_per_atom": 0, "magnetic_order": "none"}, "notes_on_the_results": {"notes": ["Of the 4.29 that the ions add to the mean permittivity, 1.62 comes from the vibration at 49 cm⁻¹ (kinetic energy 57% K and 39% S), 0.44 from that at 121 cm⁻¹ (71% K and 23% S) and 0.36 from that at 129 cm⁻¹ (69% K, 15% Nb and 15% S). The polar vibrations' mean frequency, weighted by what each adds and taken over inverse squares, is 72 cm⁻¹.", "The lowest optical vibration's kinetic energy is 62% K, 27% S and 11% Nb, and the highest one's 66% S and 34% Nb.", "The structure's symmetry forbids piezoelectricity."]}, "run_times": {"this_property": ["r²SCAN+rVV10 finite-difference Γ-point phonons with their ground state (32 atoms, 3×3×3 k-mesh): 6.2 min on 16 vCPUs (Intel Xeon).", "r²SCAN DFPT permittivity and Born charges with their ground state (32 atoms, 3×3×3 k-mesh, further k-points of its own for the field's response): 38 s on 16 vCPUs (AMD EPYC).", "Together these used 1.8 vCPU-hours."]}}